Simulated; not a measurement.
{"step": "CH2NH2* → CHNH2* + H*", "face": "Ru(10-11)", "about": "Part of a network of reactions for the thermal atomic layer deposition of Ru on itself. The slab was cut from the crystal at rev-vdW-DF2's lattice (a = 2.711, c = 4.276 Å), and is 6.5 Å thick, with its lowest 50% of atoms held. In rev-vdW-DF2 its surface energy is 10% above that of the lowest face that was tried, (0001). In rev-vdW-DF2's tests of this slab with Cl, CO and an adatom, a finer k-mesh than the energies' moved an energy of adsorption by up to 0.02 eV (1.0%), a wider cell (where the site was the same) by 0.008 eV (0.4%), and more held layers by 0.09 eV (4.8%), where the percentages are of those energies' mean size.", "method": "Plane-wave PAW DFT in our DFT code. rev-vdW-DF2 made the structures and vibrations, from starts that learned potentials proposed, and r²SCAN+rVV10, optB88-vdW and RPBE are single points on those structures. optB88-vdW is close kin to rev-vdW-DF2, so their agreement shows little, and RPBE has no dispersion, so it binds large fragments too weakly. A star marks what is adsorbed. Each fragment is alone in its cell on a clean face, where a film that grows is crowded and rough. Energies are electronic, with no zero-point energy unless they say so. The slab is Ru56, with its lowest 28 atoms held, in a cell of 0.93 nm² by 22.5 Å, with a dipole correction. Its k-mesh is 2×2 shifted for structures and 3×3 for energies, which are extrapolated from a Gaussian smearing of 0.2 eV. Each energy had a search for lower electronic states. rev-vdW-DF2's also tested for a magnet, and the other methods have spin only where it found one. Wavenumbers are with the slab held still, so by the reduced mass the stretch of a bond to one of its atoms is too low, by up to about half where that atom is much the lighter. Reactants and products are each at their lowest found, and apart, from runs that aren't among those timed here. Atoms count as bonded within 1.22 times the sum of their covalent radii plus 0.1 Å, and hollows of different stacking aren't told apart.", "search": "The learned potential PET-MAD began 18 scans and 40 guesses with the bonds half made, and refined the lowest, which it also tried at 24 other places. Another learned potential climbed from 32 copies of the lowest tops. DFT tried 3 of the lowest paths, and a lower one may exist. Moves between sites and conformers are taken to be faster than the step. One calculator jumped between all these structures, which is the likely cause of any warning on its trajectory's energy.", "known_errors": ["Against 15 barriers of small molecules on Ru, Rh, Ir and NiAl, derived from measurements (three are those of functionals that match molecular beams, one of them RPBE), the mean absolute error was 0.41 eV (46% of the mean size) in rev-vdW-DF2, 0.50 (55%) in r²SCAN+rVV10, 0.35 (39%) in optB88-vdW and 0.16 (18%) in RPBE. On average rev-vdW-DF2 put the 7 from the gas 0.56 eV (77%) too low, the 5 splittings on the surface 0.29 eV (31%) too low and the 3 recombinations 0.28 eV (22%) too high. In rev-vdW-DF2, 29 differences between them of over 0.2 eV (0.87 on average) were 58% off, and 86% had the right sign. So rev-vdW-DF2 missed our pass mark (0.2 eV and 25%, with differences under 50% off and 85% right in sign). RPBE met it. Trends between faces are barely tested. No measured case had a halogen, a precursor or a large ligand, or was on Mo or a silicide.", "A random 162 steps were searched again on PET-MAD alone, about three times as hard and from another seed. In rev-vdW-DF2 its top was over 0.1 eV lower (about 14% of a typical barrier) in 24, and that much higher in 11. Only 10 of the lower ones were converged saddles that lead to the products, and those were at most 0.5 eV lower.", "As a test of the program alone, VASP made r²SCAN+rVV10 single points on the same structures for 1099 steps of smaller fragments without spin. Its barriers differed from our DFT code's by a mean 0.004 eV (0.6% of their mean size), and by at most 0.03."], "outcome": "The top is a saddle that was converged on DFT's forces, with a negative curvature along its mode. DFT relaxations from its two sides gave the structures before and after it. Those could stop at 0.05 eV/Å, so either may be a shelf and no true minimum.", "top_above_the_reactants_eV": {"rev-vdW-DF2": 0.34, "r²SCAN+rVV10": 0.35, "optB88-vdW": 0.38, "RPBE": 0.36, "range": "0.04 eV, 11% of their mean size (0.04 eV without RPBE)"}, "reaction_energy_eV": {"rev-vdW-DF2": -0.35, "r²SCAN+rVV10": -0.39, "optB88-vdW": -0.3, "RPBE": -0.32, "range": "0.09 eV, 26% of their mean size (0.09 eV without RPBE)", "signs": "agree"}, "rates": {"about": "By transition-state theory, at kT/h over the highest in free energy of the top and the two sides, with no tunnelling, diffusion or count of equivalent paths. Where two fragments meet, a constant is per site, and is to be multiplied by both coverages. The adsorbate's atoms vibrate harmonically on a rigid slab, with imaginary modes and those under 50 cm⁻¹ raised to that, which understates the entropy of what is loosely bound.", "°C": [200, 300, 400], "forward": {"rev-vdW-DF2_zero_point_change_to_the_top_eV": -0.12, "rev-vdW-DF2_prefactor_over_the_top_at_300_°C_per_s": "6.3e+12", "log10_rate_constant_per_s": {"rev-vdW-DF2": [10.5, 10.9, 11.3], "r²SCAN+rVV10": [10.4, 10.8, 11.2], "optB88-vdW": [10.0, 10.5, 10.9], "RPBE": [10.2, 10.7, 11.1], "range": [0.5, 0.4, 0.4], "range_without_RPBE": [0.5, 0.4, 0.4]}}, "backward": {"rev-vdW-DF2_zero_point_change_to_the_top_eV": 0.0, "rev-vdW-DF2_prefactor_over_the_top_at_300_°C_per_s": "1.1e+13", "log10_rate_constant_per_s": {"rev-vdW-DF2": [5.8, 7.1, 8.0], "r²SCAN+rVV10": [5.3, 6.7, 7.6], "optB88-vdW": [5.8, 7.1, 8.0], "RPBE": [5.8, 7.1, 8.1], "range": [0.5, 0.4, 0.5], "range_without_RPBE": [0.5, 0.4, 0.4]}}}, "in_rev-vdW-DF2": {"apart": {"CH2NH2*": "C to 2 Ru; H to 1 Ru; N to 1 Ru", "CHNH2*": "C to 2 Ru; N to 1 Ru", "H*": "H to 3 Ru"}, "along_the_path": {"before": {"eV_against_the_top_on_the_structures_mesh": -0.28, "parting_C1–H3_Å": 1.15, "bonded": "C to 2 Ru; H to 1 Ru; N to 1 Ru"}, "top": {"eV_against_the_top_on_the_structures_mesh": 0.0, "parting_C1–H3_Å": 1.57, "bonded": "C to 2 Ru; H to 1 Ru; N to 1 Ru"}, "after": {"eV_against_the_top_on_the_structures_mesh": -0.57, "parting_C1–H3_Å": 2.53, "bonded": "C to 2 Ru; H to 2 Ru; N to 1 Ru"}}, "at_the_top": {"bonds_to_the_slab_Å": {"C1–Ru(s)": [2.1, 2.14], "H3–Ru(s)": [1.68], "N4–Ru(s)": [2.15]}, "own_bonds_Å": {"C1–H2": 1.1, "C1–N4": 1.48, "N4–H5": 1.03, "N4–H6": 1.02}, "bader_charge_e": -0.27, "bader_charges_e": {"C1": -0.02, "H2": 0.04, "H3": -0.06, "N4": -0.99, "H5": 0.37, "H6": 0.39}, "work_function_eV": {"clean": 5.2, "with_it": 4.25}, "d_band_centre_of_the_bonded_atoms_when_clean_eV": -1.38, "largest_move_of_a_slab_atom_Å": 0.08, "wavenumbers_cm-1": "914i 159 202 327 405 511 542 610 885 926 952 1102 1200 1542 1799 2941 3296 3395", "structure_Å": "C1 0.00 0.00 1.58; H2 -0.31 -0.65 2.41; H3 -1.49 0.47 1.42; N4 0.69 1.23 2.04; H5 0.08 1.89 2.55; H6 1.53 1.02 2.60; Ru(s) -1.09 0.43 -0.21; Ru(s) 1.12 -0.92 0.06; Ru(s) 1.17 1.85 0.03"}}, "run_times": ["a search for a fragment's poses with the learned potential PET-MAD (62 atoms): 130 s on 16 vCPUs (Intel Xeon).", "a search for a step's saddles with the learned potential PET-MAD (62 atoms): 489 s on 16 vCPUs (AMD EPYC).", "rev-vdW-DF2 search for a saddle and its ends in our DFT code, with the learned potential PET-MAD choosing the steps (62 atoms): 430 s on 16 vCPUs (AMD EPYC).", "rev-vdW-DF2 relaxation of a slab in our DFT code (56 atoms): 27 s on 16 vCPUs (AMD EPYC).", "rev-vdW-DF2 single point on a slab in our DFT code, with a search for lower electronic states, 3 runs (56 to 62 atoms): 19 to 349 s each on 16 vCPUs (AMD EPYC).", "r²SCAN+rVV10 single point on a slab in our DFT code, with a search for lower electronic states, 2 runs (56 to 62 atoms): 134 to 184 s each on 16 vCPUs (AMD EPYC, Intel Xeon).", "optB88-vdW single point on a slab in our DFT code, with a search for lower electronic states, 2 runs (56 to 62 atoms): 45 to 48 s each on 16 vCPUs (AMD EPYC).", "RPBE single point on a slab in our DFT code, with a search for lower electronic states, 2 runs (56 to 62 atoms): 27 to 65 s each on 16 vCPUs (AMD EPYC, Intel Xeon).", "searches for saddles and their ends with a learned potential, and not DFT (62 atoms): 17 s on one shared H100.", "rev-vdW-DF2 force constants of an adsorbate by finite differences in our DFT code (62 atoms): 544 s on 16 vCPUs (AMD EPYC)."]}